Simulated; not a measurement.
{"formula": "Ga8SbAs7", "space_group": "F-43m", "property": "band gap", "method": {"name": "HSE06, without phonons or spin–orbit coupling, but for the values that name the coupling", "program": "dft"}, "notes": ["Whether the gap is direct is left open, since the calculated cell is nearly 8 copies of a smaller one, whose bands it folds together.", "The change that spin–orbit coupling makes to the gap is from HSE06 made self-consistent with it.", "In our tests on 16 gaps under 4 eV, HSE06 with the coupling was 0.2 eV narrower than measured on average, and it can be 1 eV narrower in an ionic crystal."], "values": {"band_gap_eV": 0.91, "gap_type": null, "least_direct_gap_eV": null, "band_gap_with_spin_orbit_eV": 0.77}, "structure": {"cell": {"a": 11.455}, "sites": [["Ga", "16e", 0.1295, 0.1295, 0.1295], ["Ga", "16e", 0.6247, 0.6247, 0.6247], ["Sb", "4a", 0, 0, 0], ["As", "4b", 0.5, 0.5, 0.5], ["As", "24g", 0.0001, 0.25, 0.25]], "relaxed_in": "r²SCAN", "starting_structure": "an ordered model of a disordered alloy, made by putting other elements into a structure from the Materials Project or the Crystallography Open Database and relaxing it with the learned potential PET-OMat"}, "ground_state": {"method": "r²SCAN", "program": "dft", "energy_above_hull_meV_per_atom": 18, "band_gap_eV": 0.55, "band_gap_with_spin_orbit_eV": 0.41, "magnetic_order": "none"}, "notes_on_the_results": {"on_the_method": {"known_error": "In our tests on 27 semiconductors to which it gave under 1 eV, HSE06 missed the measured gap by 0.2 eV on average."}}, "run_times": {"this_property": ["HSE06 single point, 2 runs (16 atoms): 8 s (2×2×2 k-mesh) and 40 s (4×4×4 k-mesh) on 16 vCPUs (AMD EPYC).", "HSE06+SOC single point (16 atoms, 2×2×2 k-mesh): 40 s on 16 vCPUs (AMD EPYC).", "Together these used 23 vCPU-minutes."]}}